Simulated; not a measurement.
{"formula": "NbCo5", "space_group": "F-43m", "property": "orbital make-up of the electronic states", "method": {"name": "r²SCAN, with Löwdin's projections of the states", "program": "our DFT code", "known_error": "In our tests on 61 crystals, our DFT code and VASP agreed within 0.05 eV on a centre and 1 point on a share nine times in ten, but another choice of orbitals often changes a share by 10 to 60% of itself, and typically moves a centre by 0.1 eV, or by 0.3 for an early metal's d and 0.7 for a metal's p."}, "notes": ["Our DFT code projects the states on free atoms' orbitals, made orthogonal by Löwdin's method, and our own script averages over energy, so counts and shares are approximate.", "A shell's centre is the mean energy of the middle 80% of its filled states, over all its element's atoms, and its marks are the means around their 10% and 90% points. Its count includes its share of the bonds, so a formally empty shell has one too.", "Energies are from the Fermi level, and states are counted down to −12 eV, or −17 for Nb 4d. A shell may have gaps between its marks, so its centre is a mean and needn't be a level. Weight in a distant band can pull a mark far out, and the centre too.", "Densities of states are of both spins, and are converged to about 5%, except beside narrow peaks and in dips. Those at the Fermi level are averaged over about 0.1 eV, so beside a steep edge they take in its tail.", "The rest of the states lies in shells that aren't named, such as most elements' outer s, or in no orbital, as between the atoms. Most metals' empty p shells aren't projected on, so their neighbours' counts and shares take in part of that weight.", "The remaining notes are on the crystal's structure and ground state.", "r²SCAN puts the magnetic metals Cr, Fe and Co too low in energy beside many of their compounds, so one that has been made can seem unstable, most of all where that element is among its competing phases.", "r²SCAN can give a metal moments that are too large, or that the real one lacks, and can choose the wrong order."], "structure": {"cell": {"a": 6.603}, "sites": [["Nb", "4a", 0, 0, 0], ["Co", "4c", 0.25, 0.25, 0.25], ["Co", "16e", 0.6242, 0.6242, 0.6242]], "relaxed_in": "r²SCAN", "starting_structure": "a calculated one from the Alexandria database"}, "values": {"filled_shells": {"Nb 4d": {"electrons_per_atom": 4.5, "centre_eV": -3.06, "lower_mark_eV": -5.5, "upper_mark_eV": -0.6}, "Co 3d": {"electrons_per_atom": 7.7, "centre_eV": -2.98, "lower_mark_eV": -5.0, "upper_mark_eV": -1.0}}, "states_at_the_fermi_level_per_eV_per_atom": 0.93, "mean_states_per_eV_per_atom_in_ranges_from_the_fermi_level": {"−1.5 to 0 eV": 0.81, "−0.3 to 0 eV": 0.85, "0 to 0.3 eV": 1.5, "0 to 1.5 eV": 1.2}, "shares_at_the_fermi_level_percent": {"Co 3d": 82, "Nb 4d": 11, "the rest": 8}, "states_at_the_fermi_level_per_eV_per_atom_of_its_element": {"Nb 4d": 0.6, "Co 3d": 0.91}}, "ground_state": {"method": "r²SCAN", "program": "our DFT code", "energy_above_hull_meV_per_atom": 47, "magnetic_order": "ferrimagnetic"}, "notes_on_the_results": {"notes": ["Within 1.5 eV of the Fermi level the density of states, per eV and atom and averaged over about 0.1 eV, is highest (1.58) at +0.15 eV. It stays above half of that from −0.08 to +0.97 eV. Within 1.5 eV of the Fermi level it is lowest (0.63) at −1.35 eV."]}, "run_times": {"this_property": ["Our DFT code, r²SCAN single point with density of states (6 atoms, 9×9×9 k-mesh, 17×17×17 k-mesh for the density of states, spin-polarised): 2.5 min on 4 vCPUs (Intel Xeon)."]}}